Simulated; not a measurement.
{"material": "amorphous ErPrO₃ on AlGaAs₂", "family": "amorphous insulators on silicon, germanium and other cubic channels", "design": {"channel": "AlGaAs2", "host": "Pr", "guest": "Er", "share": 0.5, "nitrogen": 0}, "what": "one periodic stack of amorphous ErPrO₃ and AlGaAs₂(001), with two interfaces", "formula": "Al24Er24Ga24Pr24As40O84", "method": "A stack is periodic, with two abrupt interfaces on AlGaAs₂(001), and has no native oxide, interlayer, hydrogen or fixed charge. Both of the channel's faces end in Al and Ga. The insulator has just enough extra anions to take the electrons of the faces' cut bonds. The channel is an unstrained, ordered cell of eight atoms, and not a random alloy. The insulator was melted and quenched between the faces by the learned potential PET-MAD, with every mass set to 25 u, under restraints that keep the channel whole, its back bonds free of anions, the anions apart and the film unpolarised. Then r²SCAN relaxed it for up to about eight steps at one k-point, with the channel's inner planes held, and lined up the two sides by the potentials at their atoms. The insulator's edges are medians over 6 cells of the glass alone, which PET-MAD quenched and r²SCAN relaxed. They are from PBE0 with 1/ε∞ of exact exchange, in one snapshot of PET-MAD's zero-point and 300 K vibrations. The channel's edges are HSE06's at r²SCAN's lattice, with the valence edge raised as spin–orbit coupling raises r²SCAN's. The code is our DFT code, but for the channel's lattice and spin–orbit shift and the glass's ε∞, which are VASP's.", "check_against_measurements": {"summary": "This method failed its check, against internal photoemission from one group on 12 channels and photoemission from seven groups on silicon. Between channels, a change in the insulator's conduction edge over the channel's valence edge was 0.68 eV off (root mean square), where 0.5 was allowed and predicting no change gives 0.70. A change of insulator was 0.69 eV off for electrons, against 0.64, and 0.87 for holes, against 0.92. Without silica, both were about twice as far off as predicting no change. Against internal photoemission, the conduction edges of insulators other than silica lay 0.5 eV too low on silicon, on average, and 0.5 eV too high on germanium. Barriers for holes were 0.7 eV too high on average, and Al₂O₃'s and HfO₂'s on silicon 0.9 to 2.3 eV too high. Nine of the alloy channels weren't compared, SiGe among them. The channel's gap, which the barrier for electrons subtracts, is unchecked, as are the density, the permittivity and the bonds.", "properties": {}}, "known_limit": "Where our DFT code holds a lanthanide's 4f shell in the core, it uses pslibrary's PAW files with an added f projector. That projector was set by agreement with VASP, so a repeat in VASP isn't wholly independent.", "caveats": ["The potential feels no long-range field, and it sets where the ions near the interface end up, and so the interface's dipole. Melting eight pairs again in r²SCAN moved their mean barriers by up to 0.7 eV, and the standard errors leave that out.", "A stack has a gap if r²SCAN gives it over 0.3 eV at its one k-point. The others are averaged in, and the mean is unsound if they are the majority.", "The learned potential treated Er as Y. DFT has Er with its 4f shell in the core, so the edges leave out any 4f levels.", "The learned potential treated Pr as La. DFT has Pr with its 4f shell in the core, so the edges leave out any 4f levels.", "By our own rule, a cell is partly crystallised if its cations' strongest Bragg peak is over half a perfect crystal's. Glassy ones have 0.15 to 0.4 of it, and some lie between.", "The hybrid's gaps of these glasses can miss those of real films by about 2 eV either way. Silica's is 9.9 eV against a measured 8.9 (Afanas'ev and Stesmans, 2000)."], "this_stack": {"electron_barrier_ev": 1.213, "hole_barrier_ev": 2.243, "r2scan_gap_at_one_k_point_ev": 1.972}, "mean_of_all_stacks": {"electron_barrier_ev": 1.055, "hole_barrier_ev": 2.4, "percent_with_a_gap": 100.0}, "partly_crystallised": false, "strongest_bragg_peak_of_the_cations": 0.401, "mean_atom_of_the_channel_faces": {"bonds_to_insulator_anions": 2.0, "bonds_to_insulator_cations": 0.0, "bonds_along_the_face": 0.0, "share_with_under_four_bonds": 0.125}, "largest_force_left_ev_angstrom": 0.084, "quench_ps": 13.8, "structure_from_learned_potential": {"lattice_angstrom": [[11.347, 0.0, 0.0], [0.0, 11.347, 0.0], [0.0, 0.0, 33.164]], "sites_fractional": [["Al", 0.026, 0.0179, 0.4267], ["Ga", 0.2522, 0.2291, 0.4243], ["Al", 0.0145, 0.5382, 0.4543], ["Ga", 0.2262, 0.7451, 0.4208], ["Al", 0.5353, 0.0284, 0.4384], ["Ga", 0.7335, 0.2575, 0.4193], ["Al", 0.5135, 0.54, 0.436], ["Ga", 0.7141, 0.7122, 0.4117], ["As", 0.1232, 0.3808, 0.3923], ["As", 0.3877, 0.1102, 0.3864], ["As", 0.1149, 0.8793, 0.3799], ["As", 0.374, 0.6261, 0.3867], ["As", 0.6067, 0.3916, 0.3858], ["As", 0.8815, 0.1347, 0.385], ["As", 0.6197, 0.8854, 0.3872], ["As", 0.8857, 0.6102, 0.3882], ["Al", 0.0094, 0.2596, 0.3437], ["Ga", 0.2523, 0.9992, 0.3411], ["Al", 0.9927, 0.7448, 0.3413], ["Ga", 0.2483, 0.4938, 0.3448], ["Al", 0.4976, 0.2503, 0.3425], ["Ga", 0.7542, 0.0036, 0.343], ["Al", 0.4965, 0.7523, 0.343], ["Ga", 0.7502, 0.4985, 0.3423], ["As", 0.1246, 0.125, 0.2994], ["As", 0.3754, 0.375, 0.2994], ["As", 0.1246, 0.625, 0.2994], ["As", 0.3754, 0.875, 0.2994], ["As", 0.6246, 0.125, 0.2994], ["As", 0.8754, 0.375, 0.2994], ["As", 0.6246, 0.625, 0.2994], ["As", 0.8754, 0.875, 0.2994], ["Al", 0.0, 0.0, 0.2566], ["Ga", 0.25, 0.25, 0.2566], ["Al", 0.0, 0.5, 0.2566], ["Ga", 0.25, 0.75, 0.2566], ["Al", 0.5, 0.0, 0.2566], ["Ga", 0.75, 0.25, 0.2566], ["Al", 0.5, 0.5, 0.2566], ["Ga", 0.75, 0.75, 0.2566], ["As", 0.1246, 0.375, 0.2138], ["As", 0.3754, 0.125, 0.2138], ["As", 0.1246, 0.875, 0.2138], ["As", 0.3754, 0.625, 0.2138], ["As", 0.6246, 0.375, 0.2138], ["As", 0.8754, 0.125, 0.2138], ["As", 0.6246, 0.875, 0.2138], ["As", 0.8754, 0.625, 0.2138], ["Al", 0.0, 0.25, 0.1711], ["Ga", 0.25, 0.0, 0.1711], ["Al", 0.0, 0.75, 0.1711], ["Ga", 0.25, 0.5, 0.1711], ["Al", 0.5, 0.25, 0.1711], ["Ga", 0.75, 0.0, 0.1711], ["Al", 0.5, 0.75, 0.1711], ["Ga", 0.75, 0.5, 0.1711], ["As", 0.1246, 0.125, 0.1283], ["As", 0.3754, 0.375, 0.1283], ["As", 0.1246, 0.625, 0.1283], ["As", 0.3754, 0.875, 0.1283], ["As", 0.6246, 0.125, 0.1283], ["As", 0.8754, 0.375, 0.1283], ["As", 0.6246, 0.625, 0.1283], ["As", 0.8754, 0.875, 0.1283], ["Al", 0.0043, 0.996, 0.0844], ["Ga", 0.2535, 0.2449, 0.0868], ["Al", 0.9989, 0.5011, 0.0866], ["Ga", 0.2513, 0.7518, 0.083], ["Al", 0.503, 0.9957, 0.0841], ["Ga", 0.7531, 0.2453, 0.0846], ["Al", 0.5006, 0.4986, 0.0839], ["Ga", 0.7505, 0.7514, 0.0864], ["As", 0.1148, 0.3623, 0.0468], ["As", 0.3744, 0.1198, 0.0415], ["As", 0.1294, 0.8784, 0.0373], ["As", 0.376, 0.6253, 0.0387], ["As", 0.6289, 0.3705, 0.0404], ["As", 0.875, 0.114, 0.0416], ["As", 0.6305, 0.8704, 0.0403], ["As", 0.8839, 0.6351, 0.0442], ["Al", 0.0134, 0.225, 0.0007], ["Ga", 0.2282, 0.0311, 0.9936], ["Al", 0.9869, 0.7679, 0.9955], ["Ga", 0.2543, 0.4674, 0.0078], ["Al", 0.4774, 0.2631, 0.9998], ["Ga", 0.7782, 0.9698, 0.9951], ["Al", 0.5322, 0.7287, 0.9951], ["Ga", 0.741, 0.5262, 0.0061], ["O", 0.1259, 0.6434, 0.4512], ["O", 0.743, 0.4999, 0.8085], ["Pr", 0.5401, 0.2974, 0.5031], ["Er", 0.3511, 0.8493, 0.5952], ["Pr", 0.4297, 0.6769, 0.739], ["O", 0.1967, 0.1228, 0.5461], ["O", 0.0263, 0.8049, 0.5356], ["O", 0.5886, 0.6224, 0.7006], ["Pr", 0.851, 0.3445, 0.8357], ["O", 0.3085, 0.5197, 0.7025], ["O", 0.5921, 0.6583, 0.8687], ["O", 0.6939, 0.0479, 0.9565], ["Er", 0.0262, 0.1862, 0.9091], ["O", 0.7946, 0.8482, 0.8618], ["Pr", 0.3493, 0.5279, 0.6303], ["O", 0.134, 0.1073, 0.4501], ["O", 0.0372, 0.4173, 0.4878], ["O", 0.0563, 0.6937, 0.9552], ["Pr", 0.1103, 0.488, 0.7381], ["O", 0.2224, 0.5433, 0.7935], ["O", 0.8145, 0.4677, 0.661], ["O", 0.7014, 0.2176, 0.6332], ["O", 0.8858, 0.5946, 0.7453], ["O", 0.0643, 0.5835, 0.6682], ["O", 0.2246, 0.3098, 0.7593], ["Pr", 0.5506, 0.4648, 0.8377], ["O", 0.5023, 0.496, 0.7686], ["Er", 0.2912, 0.0115, 0.491], ["O", 0.0294, 0.3726, 0.8835], ["O", 0.9089, 0.9952, 0.5937], ["O", 0.0012, 0.3257, 0.7087], ["Er", 0.8155, 0.2771, 0.6847], ["O", 0.201, 0.8108, 0.8907], ["O", 0.0351, 0.0102, 0.8767], ["O", 0.4366, 0.0263, 0.6059], ["O", 0.4148, 0.8105, 0.8015], ["O", 0.9497, 0.1651, 0.5238], ["O", 0.6702, 0.3291, 0.7265], ["Pr", 0.4069, 0.3359, 0.7298], ["Er", 0.5797, 0.8326, 0.8393], ["O", 0.475, 0.3154, 0.5679], ["Er", 0.0522, 0.2075, 0.7577], ["O", 0.1096, 0.131, 0.9749], ["O", 0.2743, 0.8302, 0.465], ["Er", 0.6768, 0.174, 0.7662], ["O", 0.2974, 0.5558, 0.8823], ["Pr", 0.1979, 0.3797, 0.8333], ["O", 0.3764, 0.7347, 0.6509], ["Pr", 0.1944, 0.7071, 0.5164], ["O", 0.2127, 0.2026, 0.8921], ["Er", 0.8856, 0.647, 0.6855], ["Pr", 0.2752, 0.6849, 0.9375], ["O", 0.6215, 0.6434, 0.4496], ["Pr", 0.7307, 0.2598, 0.9378], ["O", 0.4231, 0.2522, 0.6635], ["Er", 0.5048, 0.9953, 0.9431], ["O", 0.51, 0.9009, 0.7151], ["O", 0.2563, 0.8907, 0.5408], ["Pr", 0.1767, 0.7629, 0.6743], ["Er", 0.8848, 0.7976, 0.4949], ["O", 0.6435, 0.1346, 0.4448], ["O", 0.4998, 0.9911, 0.8796], ["Pr", 0.3305, 0.2112, 0.5989], ["O", 0.6707, 0.951, 0.6286], ["Er", 0.0491, 0.8733, 0.7602], ["Pr", 0.3343, 0.3422, 0.9198], ["Er", 0.9961, 0.4923, 0.9345], ["O", 0.947, 0.2038, 0.6401], ["Er", 0.8465, 0.4287, 0.5134], ["O", 0.4647, 0.4832, 0.4814], ["O", 0.1711, 0.8946, 0.6211], ["Pr", 0.5556, 0.084, 0.6661], ["Er", 0.6873, 0.5144, 0.744], ["O", 0.2346, 0.7981, 0.7424], ["Er", 0.8504, 0.1782, 0.5827], ["O", 0.3076, 0.2338, 0.4776], ["O", 0.7749, 0.3038, 0.4709], ["O", 0.8961, 0.6163, 0.8902], ["O", 0.3179, 0.0414, 0.8233], ["O", 0.9443, 0.2891, 0.9592], ["Er", 0.8361, 0.0195, 0.8336], ["O", 0.7455, 0.9153, 0.5116], ["O", 0.146, 0.0353, 0.7543], ["Pr", 0.0226, 0.396, 0.632], ["O", 0.6352, 0.6261, 0.9778], ["O", 0.1933, 0.4877, 0.9557], ["Er", 0.0822, 0.9657, 0.5679], ["O", 0.871, 0.1714, 0.7895], ["O", 0.6379, 0.2663, 0.8218], ["O", 0.9968, 0.8259, 0.6969], ["O", 0.4795, 0.0138, 0.4872], ["O", 0.4053, 0.3133, 0.8534], ["O", 0.6593, 0.7378, 0.7831], ["Pr", 0.5208, 0.6164, 0.5378], ["Er", 0.8045, 0.0933, 0.4872], ["Pr", 0.8459, 0.6875, 0.8132], ["O", 0.5431, 0.5641, 0.6081], ["O", 0.6804, 0.4139, 0.8936], ["O", 0.84, 0.1807, 0.8834], ["O", 0.7426, 0.0774, 0.7085], ["Er", 0.1129, 0.2426, 0.502], ["O", 0.8673, 0.8998, 0.7789], ["Er", 0.6937, 0.8845, 0.7439], ["O", 0.8884, 0.866, 0.9716], ["Pr", 0.8655, 0.9679, 0.659], ["Pr", 0.6098, 0.9779, 0.5591], ["O", 0.7623, 0.7988, 0.6853], ["Pr", 0.9795, 0.8163, 0.8983], ["Pr", 0.5901, 0.7538, 0.6472], ["O", 0.8774, 0.3763, 0.577], ["O", 0.6945, 0.1616, 0.5391], ["O", 0.4622, 0.7997, 0.9558], ["O", 0.8986, 0.6021, 0.4851], ["Er", 0.7143, 0.5938, 0.914], ["O", 0.815, 0.4797, 0.9593], ["O", 0.3748, 0.3713, 0.9891], ["Pr", 0.2457, 0.7098, 0.8283], ["O", 0.4723, 0.1446, 0.7617], ["O", 0.0258, 0.3673, 0.7968], ["O", 0.5331, 0.7942, 0.5732], ["Er", 0.24, 0.0073, 0.8815], ["O", 0.6631, 0.4604, 0.5359], ["Pr", 0.6607, 0.4004, 0.6037], ["Er", 0.4852, 0.1412, 0.8334], ["O", 0.651, 0.0045, 0.8048], ["O", 0.3072, 0.0031, 0.9461], ["O", 0.2131, 0.3821, 0.6101], ["O", 0.5092, 0.2139, 0.9505], ["O", 0.0488, 0.7626, 0.8176], ["O", 0.3269, 0.6461, 0.5673], ["Er", 0.345, 0.9742, 0.7633], ["O", 0.9379, 0.9533, 0.4626]]}, "structure_after_r2scan": {"lattice_angstrom": [[11.347, 0.0, 0.0], [0.0, 11.347, 0.0], [0.0, 0.0, 33.164]], "sites_fractional": [["Al", 0.0195, 0.0169, 0.4281], ["Ga", 0.2482, 0.2268, 0.4266], ["Al", 0.0153, 0.5376, 0.4574], ["Ga", 0.2247, 0.7461, 0.4228], ["Al", 0.5328, 0.029, 0.4402], ["Ga", 0.7334, 0.2556, 0.4226], ["Al", 0.517, 0.5379, 0.4372], ["Ga", 0.7178, 0.7142, 0.4114], ["As", 0.1241, 0.3795, 0.3933], ["As", 0.386, 0.1115, 0.3879], ["As", 0.1135, 0.8793, 0.3811], ["As", 0.3736, 0.6272, 0.3883], ["As", 0.609, 0.3885, 0.3866], ["As", 0.8806, 0.1369, 0.3861], ["As", 0.6203, 0.8863, 0.3878], ["As", 0.8878, 0.6106, 0.3889], ["Al", 0.0097, 0.2601, 0.3443], ["Ga", 0.252, 0.9987, 0.3422], ["Al", 0.9932, 0.7449, 0.3418], ["Ga", 0.2487, 0.4942, 0.3458], ["Al", 0.4973, 0.2497, 0.3433], ["Ga", 0.7544, 0.0044, 0.3438], ["Al", 0.496, 0.7521, 0.3439], ["Ga", 0.7507, 0.4982, 0.3432], ["As", 0.1246, 0.125, 0.2994], ["As", 0.3754, 0.375, 0.2994], ["As", 0.1246, 0.625, 0.2994], ["As", 0.3754, 0.875, 0.2994], ["As", 0.6246, 0.125, 0.2994], ["As", 0.8754, 0.375, 0.2994], ["As", 0.6246, 0.625, 0.2994], ["As", 0.8754, 0.875, 0.2994], ["Al", 0.0, 0.0, 0.2566], ["Ga", 0.25, 0.25, 0.2566], ["Al", 0.0, 0.5, 0.2566], ["Ga", 0.25, 0.75, 0.2566], ["Al", 0.5, 0.0, 0.2566], ["Ga", 0.75, 0.25, 0.2566], ["Al", 0.5, 0.5, 0.2566], ["Ga", 0.75, 0.75, 0.2566], ["As", 0.1246, 0.375, 0.2138], ["As", 0.3754, 0.125, 0.2138], ["As", 0.1246, 0.875, 0.2138], ["As", 0.3754, 0.625, 0.2138], ["As", 0.6246, 0.375, 0.2138], ["As", 0.8754, 0.125, 0.2138], ["As", 0.6246, 0.875, 0.2138], ["As", 0.8754, 0.625, 0.2138], ["Al", 0.0, 0.25, 0.1711], ["Ga", 0.25, 0.0, 0.1711], ["Al", 0.0, 0.75, 0.1711], ["Ga", 0.25, 0.5, 0.1711], ["Al", 0.5, 0.25, 0.1711], ["Ga", 0.75, 0.0, 0.1711], ["Al", 0.5, 0.75, 0.1711], ["Ga", 0.75, 0.5, 0.1711], ["As", 0.1246, 0.125, 0.1283], ["As", 0.3754, 0.375, 0.1283], ["As", 0.1246, 0.625, 0.1283], ["As", 0.3754, 0.875, 0.1283], ["As", 0.6246, 0.125, 0.1283], ["As", 0.8754, 0.375, 0.1283], ["As", 0.6246, 0.625, 0.1283], ["As", 0.8754, 0.875, 0.1283], ["Al", 0.0048, 0.9962, 0.0833], ["Ga", 0.2509, 0.2465, 0.0866], ["Al", 0.9976, 0.5021, 0.086], ["Ga", 0.2515, 0.7524, 0.0817], ["Al", 0.5031, 0.9952, 0.0836], ["Ga", 0.7542, 0.2452, 0.0843], ["Al", 0.4979, 0.5002, 0.0834], ["Ga", 0.7487, 0.7529, 0.086], ["As", 0.1122, 0.3629, 0.0459], ["As", 0.3745, 0.1223, 0.0416], ["As", 0.1308, 0.8816, 0.0339], ["As", 0.3719, 0.6222, 0.037], ["As", 0.6302, 0.3744, 0.0406], ["As", 0.8749, 0.113, 0.0404], ["As", 0.6266, 0.8683, 0.0392], ["As", 0.8808, 0.6365, 0.0434], ["Al", 0.0109, 0.2278, 0.9989], ["Ga", 0.2321, 0.0418, 0.9905], ["Al", 0.9829, 0.7673, 0.9942], ["Ga", 0.2505, 0.4629, 0.0039], ["Al", 0.4804, 0.2678, 0.0014], ["Ga", 0.775, 0.9685, 0.9943], ["Al", 0.5214, 0.7307, 0.993], ["Ga", 0.7348, 0.5327, 0.0041], ["O", 0.128, 0.6417, 0.4539], ["O", 0.7297, 0.5002, 0.8091], ["Pr", 0.5519, 0.2995, 0.5071], ["Er", 0.3465, 0.846, 0.5972], ["Pr", 0.4111, 0.6599, 0.7425], ["O", 0.192, 0.1244, 0.549], ["O", 0.0242, 0.8119, 0.5371], ["O", 0.5765, 0.6205, 0.7046], ["Pr", 0.8381, 0.3448, 0.835], ["O", 0.2987, 0.5127, 0.7041], ["O", 0.5788, 0.6541, 0.8683], ["O", 0.6909, 0.0434, 0.9553], ["Er", 0.0041, 0.19, 0.9057], ["O", 0.7817, 0.8461, 0.8602], ["Pr", 0.346, 0.5236, 0.6333], ["O", 0.1275, 0.1051, 0.4524], ["O", 0.0333, 0.4109, 0.4885], ["O", 0.0467, 0.688, 0.9539], ["Pr", 0.1025, 0.4865, 0.7405], ["O", 0.228, 0.5527, 0.7909], ["O", 0.8087, 0.4654, 0.6639], ["O", 0.6982, 0.22, 0.6351], ["O", 0.8775, 0.5943, 0.7467], ["O", 0.0545, 0.5829, 0.6716], ["O", 0.2149, 0.3081, 0.7632], ["Pr", 0.5392, 0.4549, 0.8396], ["O", 0.4939, 0.485, 0.7704], ["Er", 0.289, 0.0141, 0.4932], ["O", 0.0068, 0.3748, 0.8834], ["O", 0.9121, 0.9988, 0.5953], ["O", 0.994, 0.3205, 0.7114], ["Er", 0.8085, 0.2719, 0.6875], ["O", 0.1843, 0.8201, 0.8922], ["O", 0.0117, 0.0101, 0.8753], ["O", 0.4314, 0.0225, 0.6073], ["O", 0.4084, 0.8089, 0.7996], ["O", 0.944, 0.1673, 0.5255], ["O", 0.6642, 0.3263, 0.7285], ["Pr", 0.3951, 0.3279, 0.732], ["Er", 0.574, 0.8279, 0.838], ["O", 0.4738, 0.3252, 0.5705], ["Er", 0.0455, 0.2122, 0.7619], ["O", 0.1191, 0.1494, 0.9712], ["O", 0.2684, 0.8376, 0.4662], ["Er", 0.6689, 0.171, 0.767], ["O", 0.2576, 0.5714, 0.8764], ["Pr", 0.1875, 0.3946, 0.8382], ["O", 0.3633, 0.7312, 0.6529], ["Pr", 0.1921, 0.7156, 0.5182], ["O", 0.1787, 0.2, 0.8812], ["Er", 0.8769, 0.6449, 0.6877], ["Pr", 0.2576, 0.6761, 0.9346], ["O", 0.6253, 0.6419, 0.4475], ["Pr", 0.7233, 0.2598, 0.9368], ["O", 0.414, 0.2474, 0.6663], ["Er", 0.5071, 0.9938, 0.9405], ["O", 0.5164, 0.9051, 0.7088], ["O", 0.2577, 0.8954, 0.543], ["Pr", 0.1663, 0.7609, 0.6756], ["Er", 0.8837, 0.7984, 0.4973], ["O", 0.6448, 0.1311, 0.448], ["O", 0.5143, 0.9914, 0.8782], ["Pr", 0.331, 0.2146, 0.6], ["O", 0.6702, 0.9501, 0.6286], ["Er", 0.0372, 0.8763, 0.7602], ["Pr", 0.3211, 0.2686, 0.9257], ["Er", 0.9852, 0.4942, 0.9329], ["O", 0.9367, 0.1993, 0.6436], ["Er", 0.8494, 0.4259, 0.5164], ["O", 0.4725, 0.4814, 0.483], ["O", 0.1676, 0.8876, 0.6216], ["Pr", 0.551, 0.0828, 0.6666], ["Er", 0.6753, 0.5101, 0.7457], ["O", 0.2234, 0.8038, 0.743], ["Er", 0.8483, 0.1767, 0.5853], ["O", 0.3005, 0.2279, 0.4799], ["O", 0.7679, 0.3045, 0.4748], ["O", 0.8841, 0.6173, 0.8886], ["O", 0.3129, 0.0264, 0.8257], ["O", 0.9309, 0.2836, 0.9584], ["Er", 0.8248, 0.0168, 0.833], ["O", 0.7483, 0.9136, 0.5155], ["O", 0.1351, 0.0369, 0.7594], ["Pr", 0.0168, 0.39, 0.6368], ["O", 0.6279, 0.6311, 0.9748], ["O", 0.1809, 0.4786, 0.9533], ["Er", 0.0833, 0.967, 0.5708], ["O", 0.8589, 0.1747, 0.7903], ["O", 0.6219, 0.263, 0.8212], ["O", 0.9866, 0.8299, 0.6981], ["O", 0.4758, 0.0126, 0.4888], ["O", 0.397, 0.3015, 0.8614], ["O", 0.6533, 0.7418, 0.7841], ["Pr", 0.5123, 0.605, 0.544], ["Er", 0.8003, 0.089, 0.4915], ["Pr", 0.8359, 0.6861, 0.8128], ["O", 0.5405, 0.5619, 0.6132], ["O", 0.6758, 0.4136, 0.8927], ["O", 0.8243, 0.1801, 0.8818], ["O", 0.7374, 0.0801, 0.7094], ["Er", 0.1085, 0.2378, 0.5038], ["O", 0.8578, 0.9051, 0.7782], ["Er", 0.6863, 0.8837, 0.7441], ["O", 0.8853, 0.8648, 0.9697], ["Pr", 0.8577, 0.9673, 0.6606], ["Pr", 0.6056, 0.972, 0.5617], ["O", 0.7558, 0.7953, 0.6875], ["Pr", 0.9652, 0.8148, 0.8978], ["Pr", 0.5772, 0.7588, 0.6523], ["O", 0.8803, 0.3741, 0.5799], ["O", 0.6932, 0.1574, 0.5425], ["O", 0.4463, 0.8079, 0.9557], ["O", 0.9007, 0.6013, 0.4888], ["Er", 0.7052, 0.5913, 0.912], ["O", 0.8078, 0.4821, 0.9578], ["O", 0.3721, 0.3669, 0.9868], ["Pr", 0.2316, 0.7208, 0.8273], ["O", 0.4603, 0.1374, 0.7636], ["O", 0.0177, 0.375, 0.7985], ["O", 0.5256, 0.7887, 0.5754], ["Er", 0.2111, 0.0094, 0.8783], ["O", 0.6698, 0.4606, 0.5392], ["Pr", 0.6696, 0.4056, 0.6077], ["Er", 0.4787, 0.1333, 0.8333], ["O", 0.6428, 0.0029, 0.8032], ["O", 0.3108, 0.0463, 0.9389], ["O", 0.208, 0.3775, 0.6146], ["O", 0.5122, 0.2053, 0.9535], ["O", 0.035, 0.7682, 0.817], ["O", 0.3176, 0.6427, 0.5692], ["Er", 0.3309, 0.9717, 0.7652], ["O", 0.9281, 0.9511, 0.4631]]}, "definitions": "The barrier for holes is the channel's valence edge less the insulator's, and that for electrons is the insulator's conduction edge less the channel's. By our own rule, the glass's valence edge passes over one filled level for every 20 anions, which in oxides usually puts it 0.2 to 0.7 eV under the highest, and with nitrogen can put it further. Its conduction edge passes over up to as many empty levels that are spread over fewer than ten atoms.", "run_times": ["r²SCAN and HSE06 on the channel's crystal in our DFT code (8 atoms): 41 s on 16 vCPUs (AMD EPYC).", "melt, quench and vibrations of the glass with PET-MAD, 6 runs (95 atoms): 761 to 2,011 s each on 4 vCPUs (AMD EPYC, Intel Xeon).", "r²SCAN relaxation of the glass in our DFT code, 6 runs (95 atoms): 134 to 705 s each on 16 vCPUs (AMD EPYC, Intel Xeon).", "levels of the glass in our DFT code, once with HSE06 and twice with dielectric-dependent PBE0, 6 runs (95 atoms): 256 to 646 s each on 16 vCPUs (AMD EPYC, Intel Xeon).", "melt and quench of the insulator on the channel with PET-MAD, 10 runs (220 atoms): 600 to 1,286 s each on 16 vCPUs (AMD EPYC, Intel Xeon).", "r²SCAN relaxation of the stack in our DFT code, 10 runs (220 atoms): 329 to 765 s each on 16 vCPUs (AMD EPYC, Intel Xeon)."]}